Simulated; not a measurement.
{"material": "I4₁/amd YSi₂(001) on Pm-3m LaCd(100)", "family": "joints between two conductors", "design": {"substrate": "LaCd", "film": "YSi2", "fit": 1}, "method": "One abrupt interface between two stoichiometric slabs in vacuum, at 0 K, with the film strained to the substrate. Indices are on the axes of each space group's standard setting. Each crystal was relaxed beforehand in r²SCAN+rVV10 in VASP. The learned potential PET-MAD ranked its faces and endings, and with D3 chose the arrangement, and but for magnetic metals and some other magnets set the film's thinning and inner displacements and each slab's far face, which DFT holds as they are. r²SCAN+rVV10 in our DFT code (PAW, 480 eV, dipole correction) relaxed up to 6 Å on each side of the interface, and the same atoms of each slab alone, for up to three pairs of endings. The values are those of the pair with the highest work of separation less the cost of its two cuts, which is the potential's less what the bare slabs gain in DFT.", "check_against_measurements": {"summary": "The works were compared with published values for 30 pairs. The 6 pairs of solid elements, whose values rest on estimated surface energies, were 0.27 J/m² off (root mean square), but the 24 of a metal on a carbide, nitride or boride, mostly measured as liquid drops and then raised by 28% (the median by which the solid metals' calculated surface energies exceed their liquids' measured surface tensions), were 1.3 J/m² too high on average, and their differences hardly beat predicting none (1.15 against 1.26 J/m²). The work functions of 41 faces, nearly all of elements, were 0.31 eV off, and 0.11 eV too low on average. Works between other compounds, and the distance, are unchecked. About a fifth of the library was added after this comparison: most of its magnets, ordered alloys and semimetals, every crystal of over 24 atoms, and those with Pr, Nd or a noble gas.", "properties": {"work of separation": {"bar": "missed, with an error in a change of 1.18 J/m², against a bar of 0.45 and 1.44 for predicting no change", "least_change_taken_as_resolved": "1.45 J/m²"}, "contact potential": {"bar": "missed, with an error in a change of 0.41 eV, against a bar of 0.30 and 0.82 for predicting no change", "least_change_taken_as_resolved": "0.45 eV"}}}, "warnings": ["Nothing tests how far the two crystals would react in time, or whether this interface could be grown. Other faces, endings or oxygen contents can give very different values."], "substrate": {"formula": "LaCd", "space_group": "Pm-3m", "lattice_lengths_A": [3.905, 3.905, 3.905], "face": "(100)", "cells_in_the_ending": 1, "outer_planes_before_relaxing": "La, Cd at 2.0 Å", "on_the_relaxed_bare_face": "each element's outermost atom lies at a depth of 0.0 Å for La and 1.8 Å for Cd", "bare_work_function_eV": 2.91}, "film": {"formula": "YSi2", "space_group": "I4_1/amd", "lattice_lengths_A": [3.953, 3.953, 14.593], "face": "(001)", "cells_in_the_ending": 1, "outer_planes_before_relaxing": "Si, Y at 1.2 Å, Si at 2.4 Å", "on_the_relaxed_bare_face": "each element's outermost atom lies at a depth of 0.0 Å for Si and 1.1 Å for Y", "note": "The lattice lengths are the unstrained crystal's, and the bare levels the strained film's.", "bare_work_function_eV": 4.48}, "fit": "1 cell of YSi₂(001) on 1 of LaCd(100), with [100] along [010], in 15.3 Å² and 18 atoms; the film is strained by −1.2% and −1.2% in the plane and +1.8% along its normal", "values": {"work_of_separation_J_per_m2": 2.67, "shortest_distance_across_A": 3.19, "contact_potential_eV": 1.57}, "standard_errors": {}, "definitions": {"work_of_separation_J_per_m2": "The energy to part the interface into two relaxed slabs, with the film still strained.", "shortest_distance_across_A": "The shortest distance between an atom of the substrate and one of the film.", "contact_potential_eV": "The film's work function less the substrate's, on the bare faces that join."}, "search": ["the learned potential PET-MAD, with D3's dispersion, relaxed 32 placings of 2 pairs of endings, and has a work of separation of 2.65 J/m² for this one", "LaCd ends, before relaxing and in one cell of its face, in La, Cd at 2.0 Å", "YSi₂ ends, before relaxing and in one cell of its face, in Si, Y at 1.2 Å, Si at 2.4 Å"], "other_endings": ["in the same DFT with LaCd ending in Cd, La at 2.0 Å, which ranks 0.70 J/m² behind: contact potential +0.58 eV and work of separation 1.95 J/m², with a bare work function of 3.90 eV for LaCd and Si–Cd nearest across (its joined cell's furthest atom, of Cd, moved 0.25 Å)"], "bonding": "shortest distance across 3.19 Å (Si–La, the film's atom first); contacts within 1.17 times their covalent radii and 0.7 Å of both atoms' shortest: Si–La 26.2 per nm² at 3.19–3.30 Å, Y–La 6.6 per nm² at 3.30 Å", "structure": {"cell_A": [[3.905, 0.0, 0.0], [0.0, 3.905, 0.0], [0.0, 0.0, 38.4]], "symbols": "Cd La Cd La Cd La Si Y Si Si Y Si Si Y Si Si Y Si", "substrate_atoms": 6, "positions_from_the_learned_potential_A": [[1.96, 1.94, 6.85], [0.0, 3.9, 8.67], [1.96, 1.95, 10.63], [0.01, 0.01, 12.57], [1.97, 1.97, 14.46], [0.01, 0.01, 16.53], [2.04, 0.12, 31.55], [0.09, 2.07, 30.44], [2.04, 0.12, 29.26], [0.09, 0.12, 27.98], [2.04, 2.07, 26.78], [0.09, 0.12, 25.65], [0.09, 2.07, 24.36], [2.04, 0.12, 23.2], [0.08, 2.07, 21.99], [2.03, 2.08, 20.68], [0.08, 0.13, 19.77], [2.0, 2.03, 18.23]], "relaxed_positions_A": [[1.96, 1.94, 6.85], [0.0, 3.9, 8.67], [1.96, 1.95, 10.63], [0.01, 0.01, 12.62], [1.97, 1.97, 14.49], [0.02, 0.02, 16.55], [2.03, 0.11, 31.67], [0.08, 2.07, 30.56], [2.03, 0.12, 29.37], [0.08, 0.12, 28.1], [2.03, 2.07, 26.9], [0.08, 0.12, 25.77], [0.08, 2.07, 24.47], [2.03, 0.11, 23.3], [0.07, 2.06, 22.08], [2.02, 2.06, 20.73], [0.07, 0.1, 19.85], [2.0, 2.02, 18.25]], "largest_force_eV_per_A": 0.012}, "run_times": ["structure search with the learned potential PET-MAD and D3 (18 atoms): 56 s on 16 vCPUs (Intel Xeon).", "r²SCAN+rVV10 relaxation of a slab in our DFT code, 3 runs (12 to 18 atoms): 27 to 58 s each on 16 vCPUs (AMD EPYC).", "r²SCAN+rVV10 single point of a slab in our DFT code, 2 runs (12 to 18 atoms): 10 to 16 s each on 16 vCPUs (AMD EPYC).", "r²SCAN+rVV10 relaxation of a slab in our DFT code, 2 runs (6 atoms): 28 to 48 s each on 16 vCPUs (AMD EPYC).", "r²SCAN+rVV10 single point of a slab in our DFT code, 3 runs (6 to 18 atoms): 20 to 53 s each on 16 vCPUs (AMD EPYC, Intel Xeon)."]}